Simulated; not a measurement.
{"formula": "Gd3CoNi", "space_group": "C2/m", "property": "surface energy and work function", "of": {"face": "(0 0 1)", "termination": "Gd, with Gd at 0.42 Å and Co at 1.32 Å beneath it as cut"}, "method": {"name": "r²SCAN on a slab", "program": "dft", "known_error": "In our r²SCAN tests on four faces of Fe and Ni, work functions were 0.25 to 1.0 eV too low, and Fe's mean surface energy matched measurement; other magnets' are untested."}, "notes": ["The slab was started in the crystal's magnetic order, and no other was tried at the face.", "The surface stress is rough: in our test on one face of a metal, it went from 0.8 to 1.9 N/m with the mesh and the thickness.", "The moments are sizes, for each element's outermost atoms, however deep those lie. Each is within a sphere whose radius is about 0.4 of its atom's shortest bond, so a change in that bond at the face changes the value by that alone.", "The cut breaks 27.9 Gd–Gd (3.67 to 3.74 Å) bonds per nm², for the two new faces together.", "The slab is bare and stoichiometric. A learned potential (PET-OMat, with Tb for Gd) chose its cut and starting positions, from which r²SCAN relaxed it. A reconstruction may have been missed, and no other thickness was tried.", "The remaining notes are on the crystal's structure and ground state.", "r²SCAN puts the magnetic metals Cr, Fe and Co too low in energy beside many of their compounds, so one that has been made can seem unstable, most of all where that element is among its competing phases.", "r²SCAN can give a metal moments that are too large, or that the real one lacks, and can choose the wrong order."], "values": {"surface_energy_J_per_m2": 0.73, "work_function_eV": 3.19, "tensile_surface_stress_averaged_over_directions_N_per_m": 0.4, "outer_atoms_move_out_from_slab_middle_A": {"Gd": -0.21}, "moment_within_spheres_of_topmost_atoms_μB": {"Gd": 7.25, "Co": 1.35}, "their_moment_within_spheres_in_the_crystal_μB": {"Gd": 7.3, "Co": 1.43}}, "structure": {"cell": {"a": 13.343, "b": 3.763, "c": 9.741, "beta": 107.79}, "sites": [["Gd", "4i", 0.1016, 0, 0.1767], ["Gd", "4i", 0.3588, 0, 0.132], ["Gd", "4i", 0.3682, 0, 0.5059], ["Co", "4i", 0.2366, 0, 0.7255], ["Ni", "4i", 0.0395, 0, 0.6353]], "relaxed_in": "r²SCAN", "starting_structure": "a measured one from the Crystallography Open Database", "slab": {"atoms": 20, "thickness_A": 18.5, "surface_cell": {"a": 3.76, "b": 6.93, "gamma": 105.7}}}, "ground_state": {"method": "r²SCAN", "program": "dft", "energy_above_hull_meV_per_atom": 19, "magnetic_order": "ferrimagnetic"}, "run_times": {"this_property": ["The learned potential PET-OMat, first guess at the structure, which DFT may not use (10 atoms): 8 s on 4 vCPUs (Intel Xeon).", "The learned potential PET-OMat, screening and relaxations of candidate slabs, 3 runs (at most 96 atoms): from 44 s (1 face) to 3.3 min (16 faces) on 16 vCPUs, summing to 4.8 min.", "r²SCAN relaxation in a fixed cell, 3 runs (20 atoms, spin-polarised, cell with vacuum): from 3.9 min (40 k-points, 7 steps) to 4.9 min (40 k-points, 6 steps) on 16 vCPUs (Intel Xeon), summing to 13 min.", "r²SCAN single point, 6 runs (spin-polarised): from 79 s (10 atoms, 840 k-points) to 5.5 min (20 atoms, 90 k-points, cell with vacuum) on 16 vCPUs, summing to 23 min.", "Together these used 11 vCPU-hours.", "These runs were for 3 cuts of its faces together."]}}